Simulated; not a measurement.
{"formula": "Zr2PdZn2", "space_group": "P4/mbm", "property": "relaxed structure and formation energy", "method": {"name": "r²SCAN", "program": "dft", "known_error": "On alloys and other crystals with few anions or none in our tests, it missed measured formation enthalpies by 0.05 eV per atom and volumes by 1.5% on average. Its competing phases and elements may have used any of our builds. Put on one zero, their energies agreed within 0.13 meV per atom in nine of ten, but about one magnetic run in fifty ended in another state."}, "notes": ["A learned potential took the relaxation's first steps, and DFT finished it. No distortion of lower symmetry was looked for, except any that an order of spins or orbitals brings, so the crystal may be unstable against one.", "The hull is built from a list of measured and predicted phases of these elements, in the same method. Most of those were relaxed by a learned potential and then loosely by DFT, which in a few left the potential's cell as it was.", "In our tests the cohesive energies of 22 transition metals missed by 0.4 eV per atom on average, and a compound carries its elements' errors in proportion.", "The states at the Fermi level are averaged over about 0.1 eV.", "The formation energy is relative to ω-Zr (lower in r²SCAN than its usual form), fcc Pd (ferromagnetic in r²SCAN, unlike the real metal; the moments lower that metal by about 10 meV per Pd atom) and hcp Zn.", "Our list of phases has no other structure of this formula, so none was compared."], "values": {"formation_energy_eV_per_atom": -0.431, "energy_above_hull_meV_per_atom": 66, "cohesive_energy_eV_per_atom": 4.12, "band_gap_eV": 0.0, "states_at_fermi_level_per_eV_per_atom": 0.7, "unenhanced_sommerfeld_coefficient_mJ_per_K2_per_mol_of_atoms": 1.65, "density_g_per_cm3": 7.88, "volume_Å3_per_atom": 17.69, "magnetic_order": "none", "dimensions_of_bonding": 3, "is_polar": false, "nearest_neighbours_Å": {"Zn–Zn": 2.48, "Pd–Zn": 2.64, "Zr–Zn": 2.72}, "neighbours": {"Zr": "6 Zn (2 at 2.72 and 4 at 2.83 Å), 4 Pd at 3.17 Å and 5 Zr (1 at 3.26 and 4 at 3.53 Å)", "Pd": "4 Zn at 2.64 Å and 8 Zr at 3.17 Å [distorted cuboctahedron]", "Zn": "1 Zn at 2.48 Å, 2 Pd at 2.64 Å and 6 Zr (2 at 2.72 and 4 at 2.83 Å)"}, "shortest_distances_of_other_pairs_Å": {"Pd–Pd": 3.9}, "lowest_mixture_of_other_formulas": [{"formula": "ZrZn2", "space_group": "Fd-3m", "share_of_atoms": 0.6, "formation_energy_eV_per_atom": -0.374, "structure_is_from": "the Materials Project"}, {"formula": "ZrPd", "space_group": "Cmcm", "share_of_atoms": 0.4, "formation_energy_eV_per_atom": -0.68, "structure_is_from": "the Materials Project"}], "energy_above_that_mixture_meV_per_atom": 66}, "structure": {"cell": {"a": 6.733, "c": 3.903}, "sites": [["Zr", "4g", 0.1712, 0.6712, 0], ["Pd", "2b", 0, 0, 0.5], ["Zn", "4h", 0.37, 0.87, 0.5]], "relaxed_in": "r²SCAN", "before_relaxation": {"source": "a calculated one from the Alexandria database", "space_group": "P4/mbm", "cell": {"a": 6.775, "c": 3.939}, "sites": [["Zr", "4g", 0.1708, 0.6708, 0], ["Pd", "2b", 0, 0, 0.5], ["Zn", "4h", 0.3695, 0.8695, 0.5]]}}, "notes_on_the_results": {"notes": ["No lower state came from starting with parallel or opposed spins."]}, "run_times": {"relaxation_and_ground_state": ["The learned potential PET-MAD, first guess at the structure, which DFT may not use (10 atoms): 12 s on 4 vCPUs (Intel Xeon).", "r²SCAN single point, 14 runs: from 8 s (10 atoms, 180 k-points, light settings) to 31 s (20 atoms, 96 k-points, spin-polarised, light settings) on 4 vCPUs (AMD EPYC), summing to 4.1 min.", "r²SCAN single point, 3 runs (spin-polarised, light settings): from 10 s (10 atoms, 180 k-points) to 13 s (20 atoms, 96 k-points) on 16 vCPUs (AMD EPYC), summing to 35 s.", "r²SCAN relaxation (10 atoms, 216 k-points, 5 steps): 14 s on 4 vCPUs (AMD EPYC).", "r²SCAN single point with band energies (10 atoms, 224 k-points, bands at 138 k-points): 7 s on 16 vCPUs (AMD EPYC).", "Together these used 29 vCPU-minutes."]}}